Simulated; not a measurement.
{"formula": "RhIr2Sn4", "space_group": "C2/m", "property": "orbital make-up of the electronic states", "method": {"name": "r²SCAN, with Löwdin's projections of the states", "program": "our DFT code", "known_error": "In our tests on 61 crystals, our DFT code and VASP agreed within 0.05 eV on a centre and 1 point on a share nine times in ten, but another choice of orbitals often changes a share by 10 to 60% of itself, and typically moves a centre by 0.1 eV, or by 0.3 for an early metal's d and 0.7 for a metal's p."}, "notes": ["Our DFT code projects the states on free atoms' orbitals, made orthogonal by Löwdin's method, and our own script averages over energy, so counts and shares are approximate.", "A shell's centre is the mean energy of the middle 80% of its filled states, over all its element's atoms, and its marks are the means around their 10% and 90% points. Its count includes its share of the bonds, so a formally empty shell has one too.", "Energies are from the Fermi level, and states are counted down to −12 eV, or −17 for Sn 5s and Sn 5p. A shell may have gaps between its marks, so its centre is a mean and needn't be a level. Weight in a distant band can pull a mark far out, and the centre too.", "Densities of states are of both spins, and are converged to about 5%, except beside narrow peaks and in dips. Those at the Fermi level are averaged over about 0.1 eV, so beside a steep edge they take in its tail.", "The rest of the states lies in shells that aren't named, such as most elements' outer s, or in no orbital, as between the atoms. Most metals' empty p shells aren't projected on, so their neighbours' counts and shares take in part of that weight.", "These states are calculated without spin–orbit coupling, which would split Ir 5d and Sn 5p."], "values": {"filled_shells": {"Rh 4d": {"electrons_per_atom": 8.5, "centre_eV": -2.7, "lower_mark_eV": -4.6, "upper_mark_eV": -1.2}, "Ir 5d": {"electrons_per_atom": 8.2, "centre_eV": -2.56, "lower_mark_eV": -4.9, "upper_mark_eV": -1.0}, "Sn 5s": {"electrons_per_atom": 1.5, "centre_eV": -7.42, "lower_mark_eV": -9.6, "upper_mark_eV": -2.8}, "Sn 5p": {"electrons_per_atom": 2.4, "centre_eV": -3.26, "lower_mark_eV": -6.9, "upper_mark_eV": -0.7}}, "states_at_the_fermi_level_per_eV_per_atom": 0.38, "mean_states_per_eV_per_atom_in_ranges_from_the_fermi_level": {"−1.5 to 0 eV": 0.69, "−0.3 to 0 eV": 0.39, "0 to 0.3 eV": 0.39, "0 to 1.5 eV": 0.34}, "shares_at_the_fermi_level_percent": {"Sn 5p": 45, "Ir 5d": 31, "Rh 4d": 12, "Sn 5s": 6, "the rest": 6}, "states_at_the_fermi_level_per_eV_per_atom_of_its_element": {"Rh 4d": 0.31, "Ir 5d": 0.41, "Sn 5s": 0.043, "Sn 5p": 0.3}}, "structure": {"cell": {"a": 12.948, "b": 3.945, "c": 6.324, "beta": 113.27}, "sites": [["Rh", "2a", 0, 0, 0], ["Ir", "4i", 0.2454, 0, 0.3022], ["Sn", "4i", 0.156, 0, 0.8283], ["Sn", "4i", 0.4033, 0, 0.7128]], "relaxed_in": "r²SCAN", "starting_structure": "a calculated one from the Alexandria database"}, "ground_state": {"method": "r²SCAN", "program": "our DFT code", "energy_above_hull_meV_per_atom": 59, "magnetic_order": "none"}, "notes_on_the_results": {"notes": ["Within 1.5 eV of the Fermi level the density of states, per eV and atom and averaged over about 0.1 eV, is highest (1.21) at −1.25 eV. Within 1.5 eV of the Fermi level it is lowest (0.24) at +0.75 eV."]}, "run_times": {"this_property": ["Our DFT code, r²SCAN single point with density of states (7 atoms, 600 k-points, 3,888-point k-mesh for the density of states): 34 s on 16 vCPUs (AMD EPYC)."]}}